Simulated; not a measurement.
{"formula": "Ta2Ni9Al", "space_group": "P4/mmm", "property": "optical response and colour of a metal", "method": {"name": "r²SCAN", "program": "dft", "known_error": "In our tests on 21 metals, its reflectance near 633 nm missed the measured one by 4 percentage points in the median, but by 19 to 28 in copper, TiN and AuAl₂, and in an earlier test by 38 in VN."}, "notes": ["The spectrum is that of independent particles, without local fields or spin–orbit coupling. The free electrons' damping isn't calculated, but taken as 0.1 eV. The transitions between bands are smeared by 0.1 eV, and their lifetimes, which would smooth peaks and dips, are left out.", "A reflectance is a flat surface's at normal incidence, and the colour is that of its mirror reflection in daylight. They and ε are means over polarisations. The film is free-standing and has that mean ε, and the sunlight is AM1.5G. The sphere is far smaller than the wavelength, and a value for a range is a mean over photon energy. The dip is the lowest clear local minimum from 390 to 750 nm, and its place is only rough.", "The lowest plasmon is taken as the first energy at which ε₁ rises through zero with an ε₂ under 2, or under 5 if that zero is sharp. The strongest peak of energy loss can lie far higher. Over 8 eV ε₁ often grazes zero, so the plasmon can be many eV wide, and another zero could have counted. Its energy hasn't been tested against measurement."], "structure": {"cell": {"a": 3.614, "c": 10.731}, "sites": [["Ta", "2g", 0, 0, 0.3258], ["Ni", "1c", 0.5, 0.5, 0], ["Ni", "2e", 0, 0.5, 0.5], ["Ni", "2h", 0.5, 0.5, 0.3326], ["Ni", "4i", 0, 0.5, 0.1628], ["Al", "1a", 0, 0, 0]], "relaxed_in": "r²SCAN", "starting_structure": "a calculated one from the Alexandria database"}, "values": {"unscreened_plasma_energy_of_free_electrons_eV": 2.17, "least_unscreened_plasma_energy_over_polarisations_eV": 1.57, "polarisation_of_plasmon_and_onset": "across c", "lowest_plasmon_eV": 17.95, "interband_onset_eV": null, "reflectance_percent": {"450 nm": 61, "550 nm": 62, "633 nm": 58, "650 nm": 58}, "permittivity_at_633_nm": {"ε1": 6.4, "ε2": 31}, "dip_in_reflectance": {"wavelength_nm": 630, "reflectance_percent": 58}, "interband_ε2": {"0.5 eV": 18, "0.75 eV": 27, "1 eV": 38, "1.25 eV": 40, "1.5 eV": 55, "2 eV": 33, "3 eV": 23, "5 eV": 7.8}, "colour_CIELAB": {"L*": 82, "a*": 0, "b*": 0, "C*": 1}, "sunlight_absorbed_by_an_opaque_piece_percent": 39, "daylight_through_a_10_nm_film_percent": 13, "width_of_hyperbolic_range_eV": 0.0, "absorption_of_a_small_sphere_in_water_um2_per_um3": {"400 to 700 nm": 9.4, "700 to 1350 nm": 2.2}, "mean_interband_ε2_from_800_to_2500_nm": 35}, "ground_state": {"method": "r²SCAN", "program": "dft", "energy_above_hull_meV_per_atom": 44, "magnetic_order": "none"}, "notes_on_the_results": {"notes": ["The free electrons' plasma energy is 2.17 eV (2.4 across c and 1.6 along c). The plasmon is given for light polarised across c, where the crystal conducts best. That polarisation's ε₁ first rises through zero at 0.41 eV, but with an ε₂ of 39 that is too damped to count as a plasmon. The lowest zero that is sharp, or has little loss, is the plasmon at 17.95 eV.", "Up to 8 eV, the mean ε₂ of the transitions between bands has a local peak of 56 at 1.5 eV. For light polarised across c, the ε₂ of the transitions between bands is already over 1 at 0.3 eV, the lowest energy that is looked at, so no onset is given. A clear window, in which it stays under 1 just above the plasmon, is looked for only where the plasmon lies under 5 eV.", "At 633 nm, depending on the polarisation, it reflects 56% across c and 61% along c, a contrast of 5 points.", "The absorption of a small sphere of it in water has no strong, clear peak between 0.5 and 5 eV, but rises to 69 μm² per μm³ by 5 eV. The sphere's plasmon needs ε₁ near −3.5 and a small ε₂.", "From 2.39 eV to 2.64 eV, ε₁ is negative for one polarisation and positive for another, and that is the widest of several such stretches. But to count as hyperbolic it has to be larger in size than ε₂ in both, and no such range is 0.05 eV wide. Within that stretch it comes nearest at 2.52 eV, where ε is 2.4 + 27i across c and −5.2 + 28i along c."]}, "run_times": {"this_property": ["r²SCAN single point with independent-particle optics (12 atoms, 432 k-points, 198 bands, k·p interpolation between the k-points): 4.2 min on 4 vCPUs (Intel Xeon)."]}}